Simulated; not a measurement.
{"formula": "C16H16S8", "space_group": "P2_1/c", "property": "relaxed structure and formation energy", "method": {"name": "r²SCAN+rVV10", "program": "dft", "known_error": "On molecular and organic crystals with hydrogen in our tests, none with a Hubbard U, it put 14 formation energies 0.1 eV per atom below their measured enthalpies, and made volumes 5% too small, on average. Its competing phases and elements may have used any of our builds. Put on one zero, their energies agreed within 0.13 meV per atom in nine of ten, but about one magnetic run in fifty ended in another state."}, "notes": ["The hull is built from a list of measured and predicted phases of these elements, in the same method. Most of those were relaxed by a learned potential and then loosely by DFT, which in a few left the potential's cell as it was.", "The formation energy leaves out zero-point energy, which matters with so much hydrogen.", "The cohesive energy is relative to free atoms, and not to free molecules.", "An organic compound can lie far above the hull and still keep, since its bonds change only over high barriers.", "The groups are judged by their atoms' distances, and leave out bonds to metals.", "A label such as C1 counts that element's sites, in the structure's order.", "The formation energy is relative to graphite, H₂ molecules and orthorhombic S₈.", "Our list of phases has no other structure of this formula, so none was compared.", "In a crystal of molecules, the gap in r²SCAN+rVV10 was typically 35 to 45% narrower than by G₀W₀ in our tests."], "values": {"formation_energy_eV_per_atom": 0.202, "energy_above_hull_meV_per_atom": 331, "cohesive_energy_eV_per_atom": 4.43, "band_gap_eV": 3.59, "gap_is_direct": false, "least_direct_gap_eV": 3.61, "density_g_per_cm3": 1.5, "volume_Å3_per_atom": 12.86, "magnetic_order": "none", "covalent_groups_of_non_metals_per_formula_unit": {"C16H16S8": 1}, "dimensions_of_bonding": 0, "is_polar": false, "nearest_neighbours_Å": {"C–H": 1.09, "C–C": 1.22, "C–S": 1.65}, "neighbours": {"C1, C3, C5 and C8": "1 C at 1.22 to 1.23 Å and 1 S at 1.65 to 1.66 Å (C–C–S 173 to 179°)", "C2, C4, C6 and C7": "2 H at 1.09 Å (109 to 110° apart), 1 C at 1.51 Å and 1 S at 1.83 to 1.84 Å (C–C–S 109 to 114°)", "H1, H2, H3, H4, H5, H6, H7 and H8": "1 C at 1.09 Å", "S1, S2, S3 and S4": "2 C at 1.65 to 1.84 Å (101 to 104° apart)"}, "lowest_mixture_of_other_formulas": [{"formula": "CH4", "space_group": "I-43m", "share_of_atoms": 0.5, "formation_energy_eV_per_atom": -0.258, "structure_is_from": "the Materials Project"}, {"formula": "C", "share_of_atoms": 0.3}, {"formula": "S", "share_of_atoms": 0.2}], "energy_above_that_mixture_meV_per_atom": 331}, "structure": {"cell": {"a": 11.426, "b": 9.074, "c": 10.096, "beta": 100.69}, "sites": [["C", "4e", 0.0577, 0.0199, 0.3299], ["C", "4e", 0.1122, 0.017, 0.8997], ["C", "4e", 0.1336, 0.5382, 0.9156], ["C", "4e", 0.2058, 0.107, 0.8482], ["C", "4e", 0.3636, 0.0704, 0.0799], ["C", "4e", 0.3675, 0.5989, 0.946], ["C", "4e", 0.3698, 0.7171, 0.8416], ["C", "4e", 0.4127, 0.5327, 0.6465], ["H", "4e", 0.0449, 0.0871, 0.9315], ["H", "4e", 0.1534, 0.5517, 0.4847], ["H", "4e", 0.1669, 0.1913, 0.776], ["H", "4e", 0.2656, 0.0391, 0.8015], ["H", "4e", 0.2835, 0.7289, 0.7749], ["H", "4e", 0.3621, 0.011, 0.4016], ["H", "4e", 0.3981, 0.6767, 0.3874], ["H", "4e", 0.4447, 0.6058, 0.0273], ["S", "4e", 0.0376, 0.6184, 0.2779], ["S", "4e", 0.2379, 0.6177, 0.0281], ["S", "4e", 0.2957, 0.2082, 0.9892], ["S", "4e", 0.4791, 0.6734, 0.7343]], "relaxed_in": "r²SCAN+rVV10", "before_relaxation": {"source": "a measured one from the Crystallography Open Database", "space_group": "P2_1/c", "cell": {"a": 11.646, "b": 9.301, "c": 10.002, "beta": 101.2}, "sites": [["C", "4e", 0.0583, 0.0128, 0.3287], ["C", "4e", 0.115, 0.0177, 0.8993], ["C", "4e", 0.1346, 0.5434, 0.9086], ["C", "4e", 0.2014, 0.1108, 0.8466], ["C", "4e", 0.3603, 0.08, 0.0783], ["C", "4e", 0.3653, 0.5977, 0.9415], ["C", "4e", 0.3671, 0.7062, 0.8322], ["C", "4e", 0.4104, 0.5186, 0.6425], ["H", "4e", 0.0554, 0.08, 0.9283], ["H", "4e", 0.1563, 0.5347, 0.4807], ["H", "4e", 0.1594, 0.1773, 0.7765], ["H", "4e", 0.2539, 0.05, 0.8036], ["H", "4e", 0.2888, 0.7111, 0.7723], ["H", "4e", 0.3626, 0.0001, 0.4018], ["H", "4e", 0.3854, 0.6979, 0.3738], ["H", "4e", 0.4382, 0.6059, 0.0111], ["S", "4e", 0.0412, 0.6124, 0.2751], ["S", "4e", 0.2393, 0.6231, 0.0227], ["S", "4e", 0.288, 0.2141, 0.9866], ["S", "4e", 0.4771, 0.6588, 0.73]]}}, "measured": ["Measured at 200 K: a = 11.646 Å, b = 9.301 Å, c = 10.002 Å and β = 101.20° (Journal of the Chemical Society, Perkin Transactions 2, 2002; COD 7204997). The relaxed volume is 3.2% smaller. In the measured cell, the relaxed fractional coordinates put every atom but H within 0.15 Å of its measured place, and every H within 0.27 Å. A measured place of H is often rough, above all where it was found with X-rays, which hardly see H and put it too near the atom that it is bonded to. One C atom's nearest C in the measured crystal lies at 1.19 Å, and in the relaxed one those two lie 1.22 Å apart. Either the calculation or the measurement may be at fault, since published coordinates are often much less sure than the cell."], "notes_on_the_results": {"notes": ["DFT reaches this structure both by itself and after a learned potential has taken the relaxation's first steps. No distortion of lower symmetry was looked for, except any that an order of spins or orbitals brings, so the crystal may be unstable against one.", "The strongest bonds, judged by their lengths, form separate C₁₆H₁₆S₈ groups, and the shortest contact between those is H–H at 2.35 Å. Between atoms other than H it is C–S at 3.30 Å.", "No moments survive from a start with parallel spins.", "The band gap is indirect, from the zone-boundary point k = (0.5, 0, −0.5) to a point near k = (0.29, 0, −0.26). At their nearest, the two edges' k-points lie 0.18 Å⁻¹ apart. The least direct gap lies at a point near k = (0.46, 0, −0.4). Here k is in the reciprocal axes of the conventional cell."]}, "run_times": {"relaxation_and_ground_state": ["The learned potential PET-MAD, first guess at the structure, which DFT may not use (80 atoms): 32 s on 4 vCPUs (AMD EPYC).", "r²SCAN+rVV10 single point, 2 runs (80 atoms, 12 k-points, spin-polarised): 20 to 21 s each on 16 vCPUs (Intel Xeon).", "r²SCAN+rVV10 relaxation, 5 runs (80 atoms): from 13 s (12 k-points, 2 steps) to 61 s (12 k-points, 13 steps) on 16 vCPUs, summing to 2.9 min.", "r²SCAN+rVV10 single point with band energies, 3 runs (80 atoms, 12 k-points): from 31 s (bands at 31 k-points) to 64 s (bands at 30 k-points) on 16 vCPUs (Intel Xeon), summing to 2.5 min.", "Together these used 99 vCPU-minutes."]}}